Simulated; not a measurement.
{"formula": "AgSbO3", "space_group": "Fd-3m", "property": "the gap's shift by zero-point motion and by warming, and its slope", "method": {"name": "the gap with temperature, starting from the crystal as relaxed in r²SCAN", "program": "VASP 6.6.1; our DFT code; the learned potential PET-OMAD; the learned potential PET-MAD", "settings": {"functional": "r2SCAN"}, "run_in": "r²SCAN", "in_general": "Second-order perturbation theory (Allen, Heine and Cardona, non-adiabatic) shifts the ground state's band edges by PBEsol's or r²SCAN's harmonic phonons, corrected for long polar waves. Thermal expansion comes from a learned potential, which relaxes the crystal itself, and its effect from the ground state's method. Anharmonicity, spin–orbit coupling and excitons are omitted. PBE's zero-point shifts mostly lie within 25% of measured ones (Miglio and others, 2020), and slopes are usually too gentle. A run that names no functional takes r²SCAN where the tool allows that for the crystal, and otherwise PBEsol. In our tests on 15 crystals, r²SCAN's zero-point shifts were 40% over measured ones at the median. PBEsol's shifts are ABINIT's or Quantum ESPRESSO 7.5's, with our own pseudopotentials. r²SCAN's are VASP's, from displaced supercells. Our scripts join the sums and work out α, the expansion, supercells' force constants and, outside ABINIT, the longest waves."}, "structure": {"origin_choice": 2, "cell": {"a": 10.285}, "sites": [["Ag", "16c", 0, 0, 0], ["Sb", "16d", 0.5, 0.5, 0.5], ["O", "48f", 0.4257, 0.125, 0.125]], "relaxed_in": "r²SCAN", "starting_structure": "a measured one from the Crystallography Open Database"}, "values": {"zero-point_shift_of_the_gap_with_r²SCAN's_phonons_in_meV": null, "shift_of_the_gap_at_300_K_from_the_static_crystal's_with_r²SCAN's_phonons_in_meV": null, "change_of_the_gap_with_temperature_near_300_K_with_r²SCAN's_phonons_in_meV/K": null, "change_of_the_gap_with_temperature_near_300_K_at_a_fixed_lattice_with_r²SCAN's_phonons_in_meV/K": null, "zero-point_shift_of_the_gap_at_a_fixed_lattice_with_r²SCAN's_phonons_in_meV": null, "shift_of_the_gap_at_300_K_at_a_fixed_lattice_with_r²SCAN's_phonons_in_meV": null, "band_gap_at_300_K_with_r²SCAN's_phonons_in_eV": null, "Fröhlich_coupling_α_of_the_more_strongly_coupled_carrier_with_r²SCAN's_phonons": null}, "notes_on_the_results": {"notes": ["The gap with temperature, by the non-adiabatic theory of Allen, Heine and Cardona in VASP, with r²SCAN's electrons and harmonic phonons in the ground state's own cell: no result. In r²SCAN it has an imaginary phonon, of 3i meV, away from Γ, so there are no harmonic vibrations to average over. So soft a mode depends on the functional and the meshes, and needn't mean that the crystal distorts. That phonon's wave vector is (1, 0, 0), in the reciprocal axes of the printed cell."]}, "run_times": {"this_calculation": ["Our DFT code, r²SCAN single point (20 atoms, 5×5×5 k-mesh): 6 s on 4 vCPUs (AMD EPYC).", "Our DFT code, r²SCAN DFPT permittivity and Born charges with their ground state (20 atoms, 5×5×5 k-mesh, further k-points of its own for the field's response): 56 s on 16 vCPUs (AMD EPYC).", "The learned potential PET-OMAD, relaxation, and quasi-harmonic phonons in supercells (20-atom unit cell): 95 s on 4 vCPUs (AMD EPYC).", "The learned potential PET-MAD, relaxation, and quasi-harmonic phonons in supercells (20-atom unit cell): 2.3 min on 4 vCPUs (AMD EPYC)."]}}